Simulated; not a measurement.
{"formula": "AgAlSiSe4", "space_group": "I-4", "property": "infrared spectrum", "method": {"name": "r²SCAN+rVV10, from the harmonic vibrations at Γ and the Born charges, with the response to a field in r²SCAN", "program": "dft", "known_error": "In our tests of r²SCAN on 200 measured infrared and Raman lines of 41 crystals, half of the frequencies were within 1.6% and nine in ten within 7%, soft ones worst, but no intensity was compared with a measurement."}, "notes": ["By symmetry, the optical modes are 3A, seen in Raman spectra alone; and 5B + 5E, seen in both Raman and infrared spectra.", "Only a few kinds of bond are examined in naming a mode's motion, so it may also stretch others.", "The lines are at their harmonic, transverse frequencies. Stability away from Γ wasn't calculated. Intensities are areas, averaged over directions and for a mole of the formula as it's written. A relative one has the largest as 100, and is null where symmetry forbids the line. Brackets give the direction of the field that is absorbed. Only the main shares of the kinetic energy are given.", "The remaining notes are on the crystal's structure and ground state.", "r²SCAN+rVV10 puts Cu's and Ag's filled d levels too high, so such a compound's gap is typically 0.6 to 1.1 eV too narrow, and can close."], "caution": "Some of these results are doubtful; see the notes after them.", "structure": {"cell": {"a": 5.92, "c": 9.968}, "sites": [["Ag", "2a", 0, 0, 0], ["Al", "2b", 0, 0, 0.5], ["Si", "2c", 0, 0.5, 0.25], ["Se", "8g", 0.2218, 0.2445, 0.3605]], "relaxed_in": "r²SCAN+rVV10", "starting_structure": "a calculated one, made by putting other elements into a structure from the Materials Project or the Crystallography Open Database and relaxing it with the learned potential PET-OMat"}, "values": {"infrared_active_lines": 10, "strongest_line_cm-1": 347, "its_intensity_km_per_mol": 760, "total_intensity_km_per_mol": 2054, "highest_polar_longitudinal_frequency_cm-1": 447, "lines": [{"frequency_cm-1": 48, "symmetry": "E (⊥ c)", "relative_intensity": 1, "raman_active": true, "kinetic_energy": "Se 56%, Ag 40%"}, {"frequency_cm-1": 72, "symmetry": "B (∥ c)", "relative_intensity": 0, "raman_active": true, "kinetic_energy": "Ag 63%, Se 26%"}, {"frequency_cm-1": 120, "symmetry": "E (⊥ c)", "relative_intensity": 1, "raman_active": true, "kinetic_energy": "Se 68%, Ag 19%"}, {"frequency_cm-1": 128, "symmetry": "A", "relative_intensity": null, "raman_active": true, "kinetic_energy": "Se 100%"}, {"frequency_cm-1": 143, "symmetry": "B (∥ c)", "relative_intensity": 3, "raman_active": true, "kinetic_energy": "Se 86%"}, {"frequency_cm-1": 165, "symmetry": "E (⊥ c)", "relative_intensity": 3, "raman_active": true, "kinetic_energy": "Se 74%, Ag 18%"}, {"frequency_cm-1": 179, "symmetry": "B (∥ c)", "relative_intensity": 4, "raman_active": true, "kinetic_energy": "Se 82%"}, {"frequency_cm-1": 180, "symmetry": "A", "relative_intensity": null, "raman_active": true, "kinetic_energy": "Se 100%"}, {"frequency_cm-1": 228, "symmetry": "A", "relative_intensity": null, "raman_active": true, "kinetic_energy": "Se 100%"}, {"frequency_cm-1": 338, "symmetry": "B (∥ c)", "relative_intensity": 81, "raman_active": true, "kinetic_energy": "Al 43%, Se 31%, Si 26%", "motion": "stretches Al–Se"}, {"frequency_cm-1": 347, "symmetry": "E (⊥ c)", "relative_intensity": 100, "raman_active": true, "kinetic_energy": "Al 75%, Se 22%", "motion": "stretches Al–Se"}, {"frequency_cm-1": 376, "symmetry": "B (∥ c)", "relative_intensity": 2, "raman_active": true, "kinetic_energy": "Si 55%, Al 36%", "motion": "stretches Si–Se and Al–Se"}, {"frequency_cm-1": 427, "symmetry": "E (⊥ c)", "relative_intensity": 74, "raman_active": true, "kinetic_energy": "Si 80%", "motion": "stretches Si–Se"}]}, "ground_state": {"method": "r²SCAN+rVV10", "program": "dft", "energy_above_hull_meV_per_atom": 6, "magnetic_order": "none"}, "notes_on_the_results": {"notes": ["The second strongest line, at 338 cm⁻¹, is 81% as strong as the strongest, so a small error could make them change places.", "The Born charges, as means over directions and each element's atoms, are 1.05 for Ag, 2.63 for Al, 2.74 for Si and −1.60 for Se. A line's dipole needn't follow from the mean Born charges, since their principal values run from −2.49 to −0.91 for Se."]}, "run_times": {"this_property": ["r²SCAN+rVV10 finite-difference Γ-point phonons with their ground state (7 atoms, 5×5×5 k-mesh): 76 s on 16 vCPUs (Intel Xeon).", "r²SCAN DFPT permittivity and Born charges with their ground state (7 atoms, 5×5×5 k-mesh, further k-points of its own for the field's response): 34 s on 4 vCPUs (Intel Xeon 6975P-C).", "Together these used 23 vCPU-minutes."]}}